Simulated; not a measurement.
{"formula": "LiHgNpCl6", "space_group": "P312", "property": "magnetic ground state among collinear orders", "method": {"name": "r²SCAN+rVV10", "program": "dft", "known_error": "On compounds of Ce, Yb and the actinides in our tests, it told rightly whether a magnet has a net moment or is an antiferromagnet in 29 of 41, and gave moments to 30 of 43 that have no magnetic order."}, "notes": ["The moments are spins alone, and a site's is that within a sphere whose radius is about 0.4 of its atom's shortest bond.", "The values with spin–orbit coupling rest on a further run, with no atom moved and the spins started along c. All the others leave it out. A small change in an actinide's spin doesn't show that the coupling matters little.", "A partly filled 5f shell has several states in r²SCAN, and a calculation can end in one that is up to 0.1 eV per atom above the lowest, with another gap and another ranking of the magnetic orders.", "The moments on neptunium are the spins alone, without the orbital moment, which opposes the spin and is usually as large or larger. The real moments on neptunium, and their order, may be quite different, or they may vanish.", "r²SCAN puts the filled 5f levels of neptunium too high and the empty ones too low, so the real gap may be much wider than r²SCAN's, as it was by 1.5 to 2 eV in our tests of three dioxides.", "The ground state's two gaps alone don't show whether spin–orbit coupling has inverted the bands.", "With spin–orbit coupling a gap in r²SCAN+rVV10 is usually too narrow, unless the bands are inverted, so it needn't be nearer the real one than the gap without."], "caution": "Some of these results are doubtful; see the notes after them.", "values": {"magnetic_order": "antiferromagnetic", "kind_of_order_is_decided_in_this_method": false, "net_moment_μB_per_formula_unit": 0.0, "site_moments_μB": {"Np": [3.62, -3.62]}, "with_spin_orbit": {"sizes_of_spin_moments_μB": {"Np": 3.44}}, "without_it_on_the_same_k_points": {"sizes_of_spin_moments_μB": {"Np": 3.62}}, "list_of_orders_from_another_structure_or_filling": [{"order": "the ground state's order (spins opposed in all of the Np–Np pairs at 6.01 Å and 2/3 at 6.59 Å)", "energy_meV_per_magnetic_atom": -443}, {"order": "spins opposed in none of the Np–Np pairs at 6.01 Å and 2/3 at 6.59 Å", "energy_meV_per_magnetic_atom": -442}, {"order": "spins opposed in none of the Np–Np pairs at 6.01 Å and 1/3 at 6.59 Å", "energy_meV_per_magnetic_atom": -425}, {"order": "spins opposed in all of the Np–Np pairs at 6.01 Å and none at 6.59 Å", "energy_meV_per_magnetic_atom": -364}, {"order": "parallel spins", "energy_meV_per_magnetic_atom": 0}]}, "structure": {"cell": {"a": 6.593, "c": 6.009}, "sites": [["Li", "1a", 0, 0, 0], ["Hg", "1d", "1/3", "2/3", 0.5], ["Np", "1e", "2/3", "1/3", 0], ["Cl", "6l", 0.3158, -0.0018, 0.252]], "relaxed_in": "r²SCAN+rVV10", "starting_structure": "a calculated one from the Alexandria database"}, "ground_state": {"method": "r²SCAN+rVV10", "program": "dft", "energy_above_hull_meV_per_atom": 92}, "notes_on_the_results": {"notes": ["By their coarse meshes of k-points, the list's energies can be several meV off.", "The runs in the list of orders had another structure, spin state or filling of the orbitals than the ground state, so their energies don't measure the coupling of its spins.", "The crystal's relaxation moved far from the starting structure.", "The crystal's strongest bonds, judged by their lengths, formed layers before its relaxation, and now form a three-dimensional network.", "Spins are opposed in all of the Np–Np pairs at 6.01 Å and in 2/3 at 6.59 Å. The spins form alternating (101) layers, 4.1 Å apart. With its spins parallel, the net moment is 4.00 μB per formula unit, which counts the spin outside the spheres too.", "This is the lowest state found from 14 collinear starts. The list's distances and energies, per Np, are from rougher runs with fewer k-points, on one structure close to the final one. With the two compared states relaxed and with the full k-points, this state lies 202 meV per Np below parallel spins. In the list, the state at 0 is a metal.", "Parallel spins gain 101 meV per Np by a distortion that changes the crystal's symmetry, to which an opposed order led, and the comparison allows for that. Much of that gain may come from another filling of the f orbitals, and not from the atoms' moves.", "Its orders lie further apart than couplings of spins could put them, mostly by their fillings of the 5f orbitals, so the order is in doubt."]}}